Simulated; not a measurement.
{"pair": "Sr–I", "atomic_numbers": [38, 53], "series": ["Short-range repulsion between Sr and another atom", "Short-range repulsion between I and another atom"], "about": "The energy of two neutral atoms as they're pushed together, over that of the separate atoms in the same method. It sets how an ion scatters and slows in plasma etching, sputtering and implantation. Each value is that of the lowest electronic state found with the nuclei at rest. A real collision can be too fast to stay in that state, and can eject electrons, and in a solid the neighbours change the last few eV.", "method": "All-electron calculations in PySCF, spin-unrestricted, with scalar relativity (spin-free X2C), Gaussian nuclei, density fitting and no spin–orbit coupling. The basis is Dyall's uncontracted all-electron triple-zeta one, to which we added even-tempered diffuse functions, and d and f functions in its gaps. It has no counterpoise correction. Of the functionals, r²SCAN is the main one, and only ωB97M-V has a term for dispersion.", "search": "At each distance r²SCAN searched the spins and the numbers of filled σ, π, δ and φ orbitals, in the like double-zeta basis, with real orbitals and the symmetry C2v. It moved one electron at a time, tried the neighbouring distances' configurations and orbitals, and tried opposite spins on the two atoms. The other methods ranked up to twelve of its configurations within 2 eV of its lowest, in that basis. Its own lowest few and each of theirs were then run in the triple-zeta basis, where each method gives its lowest. They all start from r²SCAN's orbitals, so they can miss a state that it puts higher or lacks, as where Hartree–Fock would part the two spins further, or slide into another of the same symmetry. No solution's stability was tested, so one may be a saddle point, and too high. For each free atom, up to eight within 2 eV were run in every method. A d-block atom was also run from every high-spin filling of its s and d orbitals, and of their hybrids. Under about 100 eV, Hartree–Fock then made a like search of its own for the pair, and gives the lower of its two results. MP2 and CCSD(T) weren't run on that search's states.", "correlated_methods": "CCSD(T) is unrestricted MP2 in the triple-zeta basis, plus the difference between CCSD(T) and MP2 in the double-zeta one, without its highest empty orbitals. For the pair it's the lowest over the configurations that are lowest in r²SCAN, ωB97M-V or MP2. A run with an amplitude over 0.6 has broken down, and isn't counted, for the pair or for an atom. CCSD(T) also needs the same Hartree–Fock determinant in both bases. So under 100 eV it isn't given where a jump in the difference between their MP2 correlation energies suggests otherwise, as at about 0.2% of points. MP2 and CCSD(T) correlate the outer 27 of the 91 electrons, and are given only at distances where a gap still lies between those and the rest. In MP2 tests of four heavy pairs that freeze shallow shells, that raised the repulsion by up to 4% at 20 to 110 eV, and by up to 16% at a few eV.", "formulas": "ZBL, Kr–C and Molière aren't calculations of this pair. They're the general screened Coulomb formulas that simulators of sputtering and implantation use, with the last two on Firsov's screening length, as in SDTrimSP's manual (Mutzke et al., report IPP 2019-02).", "numerical_checks": "A sample of 89 pairs was searched again, about twice as widely. Atoms with open d shells are the hardest to search, and there is one such atom in 39 of those pairs, and two in 14. Of the sample's 1845 distances, the second search was over 0.05 eV lower at 5 (at worst by 0.08 eV, for Mg–La at 2.2 Å, or 4% of its energy of 2.11 eV), and the first at 4 (at worst by 0.12 eV, for Br–Zr at 2 Å, or 7.1% of its energy of -1.67 eV). At 24 test geometries of 12 pairs, a much finer grid, exact integrals on the same density, and dropping fewer nearly dependent functions each moved r²SCAN's repulsion by at most 0.004 eV, and at most 0.7%.", "lab_check": "This sort of pair hasn't been checked against measurements, which we have only for pairs of noble gases. Pairs of noble gases missed our check against 26 curves of 14 pairs, which were fitted to the scattering of fast beams between 1954 and 1974, and mostly come from one review (Leonas, Sov. Phys. Usp. 15, 266 (1973)). At the middles of those curves, from 0.4 to 78 eV, r²SCAN's closest approach is off by a mean 5.4% (the mark was 5%, the signed mean is +3.7% and the worst 13%), CCSD(T)'s by 5.4% and the ZBL formula's by 9.7%. In its changes between pairs, of a mean 0.61 Å, r²SCAN is off by 21% (the mark was a third), with the right sign in 219 of the 222 over 0.1 Å.", "free_atoms_in_r²SCAN": {"Sr": {"spin": 0, "highest_filled_level_eV": -3.58}, "I": {"spin": 1, "highest_filled_level_eV": -7.0}}, "energies_eV": [{"distance_Å": 0.35, "r²SCAN": 7991.7, "LDA": 7967.9, "PBE0": 7987.7, "ωB97M-V": 7993.7, "Hartree–Fock": 8012.4, "ZBL": 8045.6, "Kr–C": 7563.7, "Molière": 8454.0}, {"distance_Å": 0.4, "r²SCAN": 5493.3, "LDA": 5473.4, "PBE0": 5489.9, "ωB97M-V": 5494.5, "Hartree–Fock": 5510.7, "MP2": 5502.8, "CCSD(T)": 5504.5, "ZBL": 5567.0, "Kr–C": 5208.3, "Molière": 6084.6}, {"distance_Å": 0.45, "r²SCAN": 3914.5, "LDA": 3897.8, "PBE0": 3912.2, "ωB97M-V": 3916.0, "Hartree–Fock": 3931.3, "MP2": 3923.9, "CCSD(T)": 3925.2, "ZBL": 3960.0, "Kr–C": 3681.2, "Molière": 4475.2}, {"distance_Å": 0.5, "r²SCAN": 2896.5, "LDA": 2883.5, "PBE0": 2895.2, "ωB97M-V": 2898.9, "Hartree–Fock": 2911.3, "MP2": 2905.8, "CCSD(T)": 2906.8, "ZBL": 2880.9, "Kr–C": 2658.7, "Molière": 3344.2}, {"distance_Å": 0.6, "r²SCAN": 1690.4, "LDA": 1679.5, "PBE0": 1689.1, "ωB97M-V": 1692.2, "Hartree–Fock": 1703.9, "MP2": 1696.2, "CCSD(T)": 1697.6, "ZBL": 1606.8, "Kr–C": 1460.7, "Molière": 1931.6}, {"distance_Å": 0.7, "r²SCAN": 1010.6, "LDA": 1002.1, "PBE0": 1009.8, "ωB97M-V": 1012.3, "Hartree–Fock": 1022.5, "MP2": 1015.1, "CCSD(T)": 1016.6, "ZBL": 944.5, "Kr–C": 846.2, "Molière": 1150.9}, {"distance_Å": 0.8, "r²SCAN": 613.6, "LDA": 607.2, "PBE0": 613.1, "ωB97M-V": 615.2, "Hartree–Fock": 622.8, "MP2": 616.6, "CCSD(T)": 618.0, "ZBL": 577.3, "Kr–C": 509.5, "Molière": 700.8}, {"distance_Å": 0.9, "r²SCAN": 390.5, "LDA": 385.6, "PBE0": 390.2, "ωB97M-V": 391.9, "Hartree–Fock": 398.1, "MP2": 392.6, "CCSD(T)": 393.9, "ZBL": 363.9, "Kr–C": 315.6, "Molière": 433.6}, {"distance_Å": 1.0, "r²SCAN": 260.5, "LDA": 256.4, "PBE0": 260.3, "ωB97M-V": 261.8, "Hartree–Fock": 267.2, "MP2": 262.1, "CCSD(T)": 263.3, "ZBL": 235.3, "Kr–C": 199.7, "Molière": 271.7}, {"distance_Å": 1.1, "r²SCAN": 179.4, "LDA": 175.9, "PBE0": 179.3, "ωB97M-V": 180.6, "Hartree–Fock": 185.0, "MP2": 180.7, "CCSD(T)": 181.8, "ZBL": 155.6, "Kr–C": 128.3, "Molière": 172.0}, {"distance_Å": 1.2, "r²SCAN": 125.1, "LDA": 122.1, "PBE0": 125.0, "ωB97M-V": 126.5, "Hartree–Fock": 130.3, "MP2": 126.2, "CCSD(T)": 127.3, "ZBL": 104.9, "Kr–C": 83.5, "Molière": 109.8}, {"distance_Å": 1.3, "r²SCAN": 87.9, "LDA": 85.41, "PBE0": 87.95, "ωB97M-V": 89.32, "Hartree–Fock": 92.76, "MP2": 88.94, "CCSD(T)": 89.96, "ZBL": 72.05, "Kr–C": 54.85, "Molière": 70.54}, {"distance_Å": 1.4, "r²SCAN": 62.56, "LDA": 60.27, "PBE0": 62.67, "ωB97M-V": 63.68, "Hartree–Fock": 66.99, "MP2": 63.41, "CCSD(T)": 64.13, "ZBL": 50.3, "Kr–C": 36.3, "Molière": 45.61}, {"distance_Å": 1.5, "r²SCAN": 44.84, "LDA": 42.85, "PBE0": 44.94, "ωB97M-V": 45.87, "Hartree–Fock": 48.99, "MP2": 45.47, "CCSD(T)": 46.26, "ZBL": 35.64, "Kr–C": 24.17, "Molière": 29.64}, {"distance_Å": 1.6, "r²SCAN": 32.0, "LDA": 30.0, "PBE0": 31.93, "ωB97M-V": 32.7, "Hartree–Fock": 35.65, "MP2": 32.28, "CCSD(T)": 33.0, "ZBL": 25.6, "Kr–C": 16.18, "Molière": 19.34}, {"distance_Å": 1.8, "r²SCAN": 15.19, "LDA": 13.79, "PBE0": 15.24, "ωB97M-V": 15.99, "Hartree–Fock": 18.2, "MP2": 15.58, "CCSD(T)": 16.24, "ZBL": 13.69, "Kr–C": 7.343, "Molière": 8.335}, {"distance_Å": 2.0, "r²SCAN": 5.976, "LDA": 4.993, "PBE0": 6.086, "ωB97M-V": 6.705, "Hartree–Fock": 8.255, "MP2": 6.365, "CCSD(T)": 6.883, "ZBL": 7.61, "Kr–C": 3.376, "Molière": 3.637}, {"distance_Å": 2.2, "r²SCAN": 0.984, "LDA": 0.322, "PBE0": 1.141, "ωB97M-V": 1.627, "Hartree–Fock": 2.684, "MP2": 1.348, "CCSD(T)": 1.759, "ZBL": 4.362, "Kr–C": 1.569, "Molière": 1.603}, {"distance_Å": 2.4, "r²SCAN": -1.636, "LDA": -2.056, "PBE0": -1.442, "ωB97M-V": -1.057, "Hartree–Fock": -0.345, "MP2": -1.301, "CCSD(T)": -0.958, "ZBL": 2.559, "Kr–C": 0.735, "Molière": 0.712}, {"distance_Å": 2.6, "r²SCAN": -2.912, "LDA": -3.157, "PBE0": -2.692, "ωB97M-V": -2.371, "Hartree–Fock": -1.898, "MP2": -2.595, "CCSD(T)": -2.298, "ZBL": 1.528, "Kr–C": 0.347, "Molière": 0.319}], "closest_approach": {"about": "The turning point of a head-on collision with that energy in the centre-of-mass frame, by interpolating each method's energies.", "values": [{"energy_eV": 1, "distance_Å": {"r²SCAN": 2.199, "LDA": 2.161, "PBE0": 2.208, "ωB97M-V": 2.236, "Hartree–Fock": 2.295, "MP2": 2.22, "CCSD(T)": 2.244, "ZBL": 2.768, "Kr–C": 2.319, "Molière": 2.316}, "formulas'_errors_in_%_of_r²SCAN's_distance": {"ZBL": 25.9, "Kr–C": 5.4, "Molière": 5.3}, "of_the_methods_but_Hartree–Fock": {"spread_in_%_of_r²SCAN's_distance": 3.8, "against_ZBL": "all stop the atoms closer together"}}, {"energy_eV": 3, "distance_Å": {"r²SCAN": 2.103, "LDA": 2.07, "PBE0": 2.109, "ωB97M-V": 2.132, "Hartree–Fock": 2.185, "MP2": 2.119, "CCSD(T)": 2.139, "ZBL": 2.34, "Kr–C": 2.031, "Molière": 2.047}, "formulas'_errors_in_%_of_r²SCAN's_distance": {"ZBL": 11.2, "Kr–C": -3.5, "Molière": -2.7}, "of_the_methods_but_Hartree–Fock": {"spread_in_%_of_r²SCAN's_distance": 3.3, "against_ZBL": "all stop the atoms closer together"}}, {"energy_eV": 10, "distance_Å": {"r²SCAN": 1.897, "LDA": 1.872, "PBE0": 1.899, "ωB97M-V": 1.915, "Hartree–Fock": 1.956, "MP2": 1.906, "CCSD(T)": 1.919, "ZBL": 1.905, "Kr–C": 1.721, "Molière": 1.756}, "formulas'_errors_in_%_of_r²SCAN's_distance": {"ZBL": 0.4, "Kr–C": -9.3, "Molière": -7.4}, "of_the_methods_but_Hartree–Fock": {"spread_in_%_of_r²SCAN's_distance": 2.5, "against_ZBL": "they disagree on the sign"}}, {"energy_eV": 30, "distance_Å": {"r²SCAN": 1.618, "LDA": 1.6, "PBE0": 1.618, "ωB97M-V": 1.625, "Hartree–Fock": 1.653, "MP2": 1.621, "CCSD(T)": 1.628, "ZBL": 1.552, "Kr–C": 1.447, "Molière": 1.497}, "formulas'_errors_in_%_of_r²SCAN's_distance": {"ZBL": -4.1, "Kr–C": -10.6, "Molière": -7.5}, "of_the_methods_but_Hartree–Fock": {"spread_in_%_of_r²SCAN's_distance": 1.7, "against_ZBL": "all stop the atoms farther apart"}}, {"energy_eV": 100, "distance_Å": {"r²SCAN": 1.263, "LDA": 1.256, "PBE0": 1.263, "ωB97M-V": 1.267, "Hartree–Fock": 1.278, "MP2": 1.266, "CCSD(T)": 1.269, "ZBL": 1.213, "Kr–C": 1.158, "Molière": 1.221}, "formulas'_errors_in_%_of_r²SCAN's_distance": {"ZBL": -4.0, "Kr–C": -8.3, "Molière": -3.3}, "of_the_methods_but_Hartree–Fock": {"spread_in_%_of_r²SCAN's_distance": 1.1, "against_ZBL": "all stop the atoms farther apart"}}, {"energy_eV": 300, "distance_Å": {"r²SCAN": 0.964, "LDA": 0.96, "PBE0": 0.964, "ωB97M-V": 0.965, "Hartree–Fock": 0.97, "MP2": 0.966, "CCSD(T)": 0.967, "ZBL": 0.944, "Kr–C": 0.911, "Molière": 0.979}, "formulas'_errors_in_%_of_r²SCAN's_distance": {"ZBL": -2.1, "Kr–C": -5.5, "Molière": 1.5}, "of_the_methods_but_Hartree–Fock": {"spread_in_%_of_r²SCAN's_distance": 0.6, "against_ZBL": "all stop the atoms farther apart"}}, {"energy_eV": 1000, "distance_Å": {"r²SCAN": 0.702, "LDA": 0.7, "PBE0": 0.702, "ωB97M-V": 0.702, "Hartree–Fock": 0.704, "MP2": 0.703, "CCSD(T)": 0.703, "ZBL": 0.689, "Kr–C": 0.669, "Molière": 0.728}, "formulas'_errors_in_%_of_r²SCAN's_distance": {"ZBL": -1.9, "Kr–C": -4.8, "Molière": 3.7}, "of_the_methods_but_Hartree–Fock": {"spread_in_%_of_r²SCAN's_distance": 0.4, "against_ZBL": "all stop the atoms farther apart"}}, {"energy_eV": 3000, "distance_Å": {"r²SCAN": 0.494, "LDA": 0.4932, "PBE0": 0.4939, "ωB97M-V": 0.4941, "Hartree–Fock": 0.4948, "MP2": 0.4945, "CCSD(T)": 0.4946, "ZBL": 0.4935, "Kr–C": 0.4811, "Molière": 0.519}, "formulas'_errors_in_%_of_r²SCAN's_distance": {"ZBL": -0.1, "Kr–C": -2.6, "Molière": 5.1}, "of_the_methods_but_Hartree–Fock": {"spread_in_%_of_r²SCAN's_distance": 0.3, "against_ZBL": "they disagree on the sign"}}]}, "momentum_transfer_cross_section": {"about": "The classical scattering integral of 1 − cos θ over the impact area, at that energy in the centre-of-mass frame, by our own quadrature. A calculated curve counts only where it's positive, so the pair's attraction is left out. The nuclear stopping is the energy that the moving atom loses to one at rest, integrated over the impact area, and so is that area times half its loss in a head-on collision. It's for the elements' mean masses, and leaves out electronic stopping.", "values": [{"energy_eV": 100, "area_Å²": {"r²SCAN": 5.95, "LDA": 5.86, "PBE0": 5.95, "ωB97M-V": 5.99, "Hartree–Fock": 6.13, "MP2": 5.97, "CCSD(T)": 6.01, "ZBL": 5.35, "Kr–C": 4.82, "Molière": 5.29}, "formulas'_errors_in_%_of_r²SCAN's_area": {"ZBL": -10.1, "Kr–C": -18.9, "Molière": -11.0}, "nuclear_stopping": {"Sr on I": {"energy_in_the_laboratory_eV": 169, "eV_Å²": {"r²SCAN": 486.0, "ZBL": 437.0}}, "I on Sr": {"energy_in_the_laboratory_eV": 245, "eV_Å²": {"r²SCAN": 704.0, "ZBL": 633.0}}}}, {"energy_eV": 300, "area_Å²": {"r²SCAN": 3.55, "LDA": 3.52, "PBE0": 3.55, "ωB97M-V": 3.56, "Hartree–Fock": 3.6, "MP2": 3.56, "CCSD(T)": 3.57, "ZBL": 3.31, "Kr–C": 3.07, "Molière": 3.5}, "formulas'_errors_in_%_of_r²SCAN's_area": {"ZBL": -6.8, "Kr–C": -13.5, "Molière": -1.5}, "nuclear_stopping": {"Sr on I": {"energy_in_the_laboratory_eV": 507, "eV_Å²": {"r²SCAN": 870.0, "ZBL": 811.0}}, "I on Sr": {"energy_in_the_laboratory_eV": 735, "eV_Å²": {"r²SCAN": 1260.0, "ZBL": 1170.0}}}}, {"energy_eV": 1000, "area_Å²": {"r²SCAN": 1.89, "LDA": 1.88, "PBE0": 1.89, "ωB97M-V": 1.89, "Hartree–Fock": 1.91, "MP2": 1.9, "CCSD(T)": 1.9, "ZBL": 1.82, "Kr–C": 1.72, "Molière": 2.02}, "formulas'_errors_in_%_of_r²SCAN's_area": {"ZBL": -3.5, "Kr–C": -9.3, "Molière": 6.9}, "nuclear_stopping": {"Sr on I": {"energy_in_the_laboratory_eV": 1690, "eV_Å²": {"r²SCAN": 1550.0, "ZBL": 1490.0}}, "I on Sr": {"energy_in_the_laboratory_eV": 2448, "eV_Å²": {"r²SCAN": 2240.0, "ZBL": 2160.0}}}}, {"energy_eV": 3000, "area_Å²": {"r²SCAN": 0.998, "LDA": 0.994, "PBE0": 0.998, "ωB97M-V": 0.999, "Hartree–Fock": 1.0, "MP2": 1.0, "CCSD(T)": 1.0, "ZBL": 0.975, "Kr–C": 0.924, "Molière": 1.09}, "formulas'_errors_in_%_of_r²SCAN's_area": {"ZBL": -2.3, "Kr–C": -7.4, "Molière": 9.5}, "nuclear_stopping": {"Sr on I": {"energy_in_the_laboratory_eV": 5071, "eV_Å²": {"r²SCAN": 2450.0, "ZBL": 2390.0}}, "I on Sr": {"energy_in_the_laboratory_eV": 7345, "eV_Å²": {"r²SCAN": 3540.0, "ZBL": 3460.0}}}}]}, "electronic_states": {"about": "In r²SCAN. The screening is the energy as a share of the bare nuclei's repulsion. The spin is the excess of electrons with one spin over those with the other, or 2S. Where S² is well over S(S + 1), the determinant mixes several spin states, and its spin needn't be the true ground state's. Other methods' spins are given where their lowest configuration's differs. A dipole is positive if the second atom's end is. The next configuration's energy is over the lowest's, and is given only where one that was run lies within 1 eV. It has to differ in its numbers of σ, π, δ or φ electrons, or of doubly filled orbitals.", "values": [{"distance_Å": 0.35, "screening": 0.0964, "electrons": "33 σ, 38 π, 16 δ, 4 φ", "spin": 3, "S²": 3.76, "highest_filled_level_eV": -4.03, "dipole_D": -0.85, "next_configuration_eV": 0.8, "starts_tried": 19}, {"distance_Å": 0.4, "screening": 0.0758, "electrons": "35 σ, 36 π, 16 δ, 4 φ", "spin": 1, "S²": 0.75, "highest_filled_level_eV": -3.73, "dipole_D": 0.77, "next_configuration_eV": 0.87, "starts_tried": 19}, {"distance_Å": 0.45, "screening": 0.0607, "electrons": "36 σ, 36 π, 15 δ, 4 φ", "spin": 1, "S²": 0.75, "highest_filled_level_eV": -4.04, "dipole_D": -0.05, "next_configuration_eV": 0.84, "starts_tried": 23}, {"distance_Å": 0.5, "screening": 0.0499, "electrons": "36 σ, 38 π, 14 δ, 3 φ", "spin": 5, "S²": 8.76, "highest_filled_level_eV": -4.54, "dipole_D": -2.87, "next_configuration_eV": 0.51, "starts_tried": 32}, {"distance_Å": 0.6, "screening": 0.035, "electrons": "36 σ, 40 π, 15 δ", "spin": 1, "S²": 0.76, "highest_filled_level_eV": -4.1, "dipole_D": -2.77, "spin_in_other_methods": {"Hartree–Fock": 3}, "next_configuration_eV": 0.52, "starts_tried": 18}, {"distance_Å": 0.7, "screening": 0.0244, "electrons": "36 σ, 40 π, 15 δ", "spin": 1, "S²": 0.75, "highest_filled_level_eV": -3.4, "dipole_D": -2.51, "starts_tried": 16}, {"distance_Å": 0.8, "screening": 0.0169, "electrons": "36 σ, 40 π, 15 δ", "spin": 1, "S²": 0.75, "highest_filled_level_eV": -3.0, "dipole_D": -2.16, "starts_tried": 14}, {"distance_Å": 0.9, "screening": 0.0121, "electrons": "36 σ, 40 π, 15 δ", "spin": 1, "S²": 0.75, "highest_filled_level_eV": -2.77, "dipole_D": -2.2, "starts_tried": 14}, {"distance_Å": 1.0, "screening": 0.00898, "electrons": "36 σ, 40 π, 15 δ", "spin": 1, "S²": 0.75, "highest_filled_level_eV": -2.46, "dipole_D": -2.31, "next_configuration_eV": 0.72, "starts_tried": 14}, {"distance_Å": 1.1, "screening": 0.00681, "electrons": "37 σ, 40 π, 14 δ", "spin": 3, "S²": 3.76, "highest_filled_level_eV": -3.12, "dipole_D": 0.46, "spin_in_other_methods": {"LDA": 1, "PBE0": 1, "ωB97M-V": 1}, "next_configuration_eV": 0.01, "starts_tried": 18}, {"distance_Å": 1.2, "screening": 0.00518, "electrons": "37 σ, 40 π, 14 δ", "spin": 3, "S²": 3.76, "highest_filled_level_eV": -3.26, "dipole_D": -0.01, "next_configuration_eV": 0.86, "starts_tried": 18}, {"distance_Å": 1.3, "screening": 0.00394, "electrons": "37 σ, 40 π, 14 δ", "spin": 3, "S²": 3.76, "highest_filled_level_eV": -3.12, "dipole_D": -0.44, "next_configuration_eV": 0.94, "starts_tried": 17}, {"distance_Å": 1.4, "screening": 0.00302, "electrons": "37 σ, 40 π, 14 δ", "spin": 3, "S²": 3.76, "highest_filled_level_eV": -2.52, "dipole_D": -0.62, "spin_in_other_methods": {"LDA": 1, "ωB97M-V": 1, "MP2": 1, "CCSD(T)": 1}, "next_configuration_eV": 0.15, "starts_tried": 20}, {"distance_Å": 1.5, "screening": 0.00232, "electrons": "38 σ, 40 π, 13 δ", "spin": 1, "S²": 1.15, "highest_filled_level_eV": -3.13, "dipole_D": 0.37, "next_configuration_eV": 0.32, "starts_tried": 18}, {"distance_Å": 1.6, "screening": 0.00177, "electrons": "39 σ, 40 π, 12 δ", "spin": 1, "S²": 0.75, "highest_filled_level_eV": -3.21, "dipole_D": -0.81, "next_configuration_eV": 0.36, "starts_tried": 18}, {"distance_Å": 1.8, "screening": 0.000943, "electrons": "39 σ, 40 π, 12 δ", "spin": 1, "S²": 0.75, "highest_filled_level_eV": -3.12, "dipole_D": -2.83, "starts_tried": 14}, {"distance_Å": 2.0, "screening": 0.000412, "electrons": "39 σ, 40 π, 12 δ", "spin": 1, "S²": 0.75, "highest_filled_level_eV": -3.06, "dipole_D": -3.19, "starts_tried": 8}, {"distance_Å": 2.2, "screening": 7.46e-05, "electrons": "39 σ, 40 π, 12 δ", "spin": 1, "S²": 0.75, "highest_filled_level_eV": -3.15, "dipole_D": -3.04, "starts_tried": 8}, {"distance_Å": 2.4, "screening": -0.000135, "electrons": "39 σ, 40 π, 12 δ", "spin": 1, "S²": 0.75, "highest_filled_level_eV": -3.29, "dipole_D": -3.15, "starts_tried": 8}, {"distance_Å": 2.6, "screening": -0.000261, "electrons": "39 σ, 40 π, 12 δ", "spin": 1, "S²": 0.75, "highest_filled_level_eV": -3.45, "dipole_D": -3.62, "starts_tried": 8}]}, "convergence_with_the_basis": [{"distance_Å": 0.5, "r²SCAN_eV": {"double_zeta": 2928.4, "triple_zeta": 2896.5, "quadruple_zeta": 2886.8}, "triple_over_quadruple_in_%": 0.3}, {"distance_Å": 1.0, "r²SCAN_eV": {"double_zeta": 262.8, "triple_zeta": 260.5, "quadruple_zeta": 259.4}, "triple_over_quadruple_in_%": 0.4}, {"distance_Å": 1.6, "r²SCAN_eV": {"double_zeta": 32.28, "triple_zeta": 32.0, "quadruple_zeta": 31.84}, "triple_over_quadruple_in_%": 0.5}, {"distance_Å": 2.0, "r²SCAN_eV": {"double_zeta": 6.039, "triple_zeta": 5.976, "quadruple_zeta": 5.933}, "triple_over_quadruple_in_%": 0.7}], "against_VASP": {"about": "How close VASP's PAW files can come. These are other runs than those above: r²SCAN without spin and with Fermi smearing of 0.3 eV, for the pair and its atoms, so that both codes treat spin and occupations alike. The values are free energies. VASP had its PBE-made files, a cubic box of 11 Å and the stated cutoff. Its error is against PySCF with all electrons, and includes those of its frozen cores, its overlapping spheres, its cutoff and its box, and that of PySCF's basis. The box's reached 3.5% in tests with Cs, at 3 eV. VASP's error is given as a percentage only where the all-electron repulsion is over 3 eV. A null is a run that didn't converge or finish, as VASP's may not where its spheres overlap far.", "values": [{"distance_Å": 1.0, "all_electrons_eV": 260.7, "VASP_eV": {"Sr_sv and I at 400 eV": 159.5, "Sr_sv_GW and I_sv_GW at 900 eV": 317.7}, "error_in_%": {"Sr_sv and I at 400 eV": -38.8, "Sr_sv_GW and I_sv_GW at 900 eV": 21.9}}, {"distance_Å": 1.1, "all_electrons_eV": 179.6, "VASP_eV": {"Sr_sv and I at 400 eV": 120.0, "Sr_sv_GW and I_sv_GW at 900 eV": 210.6}, "error_in_%": {"Sr_sv and I at 400 eV": -33.2, "Sr_sv_GW and I_sv_GW at 900 eV": 17.3}}, {"distance_Å": 1.2, "all_electrons_eV": 125.8, "VASP_eV": {"Sr_sv and I at 400 eV": 92.62, "Sr_sv_GW and I_sv_GW at 900 eV": 139.6}, "error_in_%": {"Sr_sv and I at 400 eV": -26.4, "Sr_sv_GW and I_sv_GW at 900 eV": 11.0}}, {"distance_Å": 1.3, "all_electrons_eV": 88.74, "VASP_eV": {"Sr_sv and I at 400 eV": 72.17, "Sr_sv_GW and I_sv_GW at 900 eV": 93.81}, "error_in_%": {"Sr_sv and I at 400 eV": -18.7, "Sr_sv_GW and I_sv_GW at 900 eV": 5.7}}, {"distance_Å": 1.4, "all_electrons_eV": 62.96, "VASP_eV": {"Sr_sv and I at 400 eV": 55.76, "Sr_sv_GW and I_sv_GW at 900 eV": 64.55}, "error_in_%": {"Sr_sv and I at 400 eV": -11.4, "Sr_sv_GW and I_sv_GW at 900 eV": 2.5}}, {"distance_Å": 1.5, "all_electrons_eV": 45.11, "VASP_eV": {"Sr_sv and I at 400 eV": 42.28, "Sr_sv_GW and I_sv_GW at 900 eV": 45.53}, "error_in_%": {"Sr_sv and I at 400 eV": -6.3, "Sr_sv_GW and I_sv_GW at 900 eV": 0.9}}, {"distance_Å": 1.6, "all_electrons_eV": 32.23, "VASP_eV": {"Sr_sv and I at 400 eV": 31.33, "Sr_sv_GW and I_sv_GW at 900 eV": 32.34}, "error_in_%": {"Sr_sv and I at 400 eV": -2.8, "Sr_sv_GW and I_sv_GW at 900 eV": 0.3}}, {"distance_Å": 1.8, "all_electrons_eV": 15.52, "VASP_eV": {"Sr_sv and I at 400 eV": 15.66, "Sr_sv_GW and I_sv_GW at 900 eV": 15.51}, "error_in_%": {"Sr_sv and I at 400 eV": 0.9, "Sr_sv_GW and I_sv_GW at 900 eV": 0.0}}, {"distance_Å": 2.0, "all_electrons_eV": 6.303, "VASP_eV": {"Sr_sv and I at 400 eV": 6.43, "Sr_sv_GW and I_sv_GW at 900 eV": 6.276}, "error_in_%": {"Sr_sv and I at 400 eV": 2.0, "Sr_sv_GW and I_sv_GW at 900 eV": -0.4}}, {"distance_Å": 2.2, "all_electrons_eV": 1.307, "VASP_eV": {"Sr_sv and I at 400 eV": 1.365, "Sr_sv_GW and I_sv_GW at 900 eV": 1.29}}, {"distance_Å": 2.4, "all_electrons_eV": -1.306, "VASP_eV": {"Sr_sv and I at 400 eV": -1.279, "Sr_sv_GW and I_sv_GW at 900 eV": -1.312}}]}, "run_times": ["a free atom's levels in PySCF, in r²SCAN and then Hartree–Fock, to choose its frozen core, 2 runs (1 atoms): 3 to 10 s each on 16 vCPUs (AMD EPYC).", "all-electron runs of a free atom in PySCF: a search of its configurations in r²SCAN, and then LDA, PBE0, ωB97M-V, Hartree–Fock, MP2 and CCSD(T), 2 runs (1 atoms): 34 to 57 s each on 16 vCPUs (AMD EPYC).", "all-electron runs of the pair at each distance in PySCF: a search of its configurations in r²SCAN, and then LDA, PBE0, ωB97M-V, Hartree–Fock, MP2 and CCSD(T) (2 atoms): 4,814 s on 32 vCPUs (Intel Xeon).", "a search of the pair's configurations, in all-electron Hartree–Fock in PySCF (2 atoms): 2,021 s on 16 vCPUs (AMD EPYC).", "all-electron r²SCAN single points without spin in PySCF, of the pair and its atoms (2 atoms): 120 s on 16 vCPUs (AMD EPYC)."]}